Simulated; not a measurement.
{"formula": "Zr2Nb4Al3C3", "space_group": "C2/c", "property": "relaxed structure and formation energy", "method": {"name": "r²SCAN", "program": "dft", "known_error": "On alloys and other crystals with few anions or none in our tests, it missed measured formation enthalpies by 0.05 eV per atom and volumes by 1.5% on average. Its competing phases and elements may have used any of our builds. Put on one zero, their energies agreed within 0.13 meV per atom in nine of ten, but about one magnetic run in fifty ended in another state."}, "notes": ["A learned potential took the relaxation's first steps, and DFT finished it. No distortion of lower symmetry was looked for, except any that an order of spins or orbitals brings, so the crystal may be unstable against one.", "The hull is built from a list of measured and predicted phases of these elements, in the same method. Most of those were relaxed by a learned potential and then loosely by DFT, which in a few left the potential's cell as it was.", "In our tests the cohesive energies of 22 transition metals missed by 0.4 eV per atom on average, and a compound carries its elements' errors in proportion.", "The states at the Fermi level are averaged over about 0.1 eV.", "A label such as Nb1 counts that element's sites, in the structure's order.", "The formation energy is relative to ω-Zr (lower in r²SCAN than its usual form), bcc Nb, fcc Al and graphite.", "Our list of phases has no other structure of this formula, so none was compared."], "values": {"formation_energy_eV_per_atom": -0.689, "energy_above_hull_meV_per_atom": 0, "cohesive_energy_eV_per_atom": 6.58, "band_gap_eV": 0.0, "states_at_fermi_level_per_eV_per_atom": 0.37, "unenhanced_sommerfeld_coefficient_mJ_per_K2_per_mol_of_atoms": 0.86, "density_g_per_cm3": 6.07, "volume_Å3_per_atom": 15.29, "magnetic_order": "none", "dimensions_of_bonding": 3, "is_polar": false, "nearest_neighbours_Å": {"Nb–C": 2.15, "Zr–C": 2.34, "Al–Al": 2.77}, "neighbours": {"Zr": "3 C (2 at 2.34 and 1 at 2.37 Å), 8 Nb at 3.13 to 3.22 Å, 6 Al at 3.24 to 3.63 Å and 1 Zr at 3.45 Å", "Nb1 and Nb2": "3 C at 2.15 to 2.20 Å, 3 Al at 2.84 to 2.85 Å, 5 Nb at 2.97 to 3.20 Å and 4 Zr at 3.13 to 3.22 Å", "Al1 and Al2": "4 Al at 2.77 Å, 4 Nb at 2.84 to 2.85 Å and 4 Zr at 3.24 to 3.63 Å", "C1 and C2": "4 Nb at 2.15 to 2.20 Å and 2 Zr at 2.34 to 2.37 Å [CNb₄Zr₂ octahedron, angles 85 to 95°]"}, "lowest_mixture_of_other_formulas": [{"formula": "Nb3Al2C", "space_group": "P4_132", "share_of_atoms": 0.667, "formation_energy_eV_per_atom": -0.555, "structure_is_from": "the Materials Project"}, {"formula": "Zr10C9", "space_group": "C2/c", "share_of_atoms": 0.264, "formation_energy_eV_per_atom": -0.987, "structure_is_from": "the Materials Project"}, {"formula": "ZrAl2", "space_group": "P6_3/mmc", "share_of_atoms": 0.042, "formation_energy_eV_per_atom": -0.607, "structure_is_from": "the Materials Project"}, {"formula": "ZrC", "space_group": "Fm-3m", "share_of_atoms": 0.028, "formation_energy_eV_per_atom": -1.003, "structure_is_from": "the Materials Project"}], "energy_above_that_mixture_meV_per_atom": -5}, "structure": {"cell": {"a": 9.523, "b": 5.49, "c": 14.406, "beta": 102.99}, "sites": [["Zr", "8f", 0.0453, 0.0814, 0.895], ["Nb", "8f", 0.1111, 0.4102, 0.0825], ["Nb", "8f", 0.225, 0.4195, 0.4175], ["Al", "4e", 0, 0.4511, 0.25], ["Al", "8f", 0.2323, 0.147, 0.2511], ["C", "4c", 0.25, 0.25, 0], ["C", "8f", 0.0834, 0.2499, 0.5001]], "relaxed_in": "r²SCAN", "before_relaxation": {"source": "a calculated one from the Open Quantum Materials Database", "space_group": "C2/c", "cell": {"a": 9.564, "b": 5.516, "c": 14.437, "beta": 102.99}, "sites": [["Zr", "8f", 0.0459, 0.0818, 0.8959], ["Nb", "8f", 0.1113, 0.4109, 0.0829], ["Nb", "8f", 0.2246, 0.4192, 0.4171], ["Al", "4e", 0, 0.4551, 0.25], ["Al", "8f", 0.2306, 0.1456, 0.2511], ["C", "4c", 0.25, 0.25, 0], ["C", "8f", 0.0831, 0.2493, 0.5]]}}, "notes_on_the_results": {"notes": ["Through its 3 C, Zr shares edges with 1 Zr and 2 Nb, and corners with 1 Zr (Zr–C–Zr 180°) and 8 Nb. Through its 3 C, each Nb shares edges with 1 Zr and 2 Nb, and corners with 4 Zr and 5 Nb (Nb–C–Nb 93 to 180°). That count leaves out Al.", "No lower state came from starting with parallel or opposed spins."]}, "run_times": {"relaxation_and_ground_state": ["The learned potential PET-MAD, first guess at the structure, which DFT may not use (24 atoms): 13 s on 4 vCPUs (AMD EPYC).", "r²SCAN single point, 13 runs: from 8 s (24 atoms, 120 k-points, light settings) to 39 s (48 atoms, 60 k-points, spin-polarised, light settings) on 16 vCPUs (AMD EPYC), summing to 3.8 min.", "r²SCAN relaxation (24 atoms, 120 k-points, 5 steps): 24 s on 16 vCPUs (AMD EPYC).", "r²SCAN single point with band energies (24 atoms, 144 k-points, bands at 164 k-points): 29 s on 16 vCPUs (AMD EPYC).", "Together these used 75 vCPU-minutes."]}}